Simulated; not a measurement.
{"formula": "V4GeC2", "space_group": "R-3m", "property": "orbital make-up of the electronic states", "method": {"name": "r²SCAN, with Löwdin's projections of the states", "program": "our DFT code", "known_error": "In our tests on 61 crystals, our DFT code and VASP agreed within 0.05 eV on a centre and 1 point on a share nine times in ten, but another choice of orbitals often changes a share by 10 to 60% of itself, and typically moves a centre by 0.1 eV, or by 0.3 for an early metal's d and 0.7 for a metal's p."}, "notes": ["Our DFT code projects the states on free atoms' orbitals, made orthogonal by Löwdin's method, and our own script averages over energy, so counts and shares are approximate.", "A shell's centre is the mean energy of the middle 80% of its filled states, over all its element's atoms, and its marks are the means around their 10% and 90% points. Its count includes its share of the bonds, so a formally empty shell has one too.", "Energies are from the Fermi level, and states are counted down to −17 eV. A shell may have gaps between its marks, so its centre is a mean and needn't be a level. Weight in a distant band can pull a mark far out, and the centre too.", "Densities of states are of both spins, and are converged to about 5%, except beside narrow peaks and in dips. Those at the Fermi level are averaged over about 0.1 eV, so beside a steep edge they take in its tail.", "The rest of the states lies in shells that aren't named, such as most elements' outer s, or in no orbital, as between the atoms. Most metals' empty p shells aren't projected on, so their neighbours' counts and shares take in part of that weight.", "The remaining notes are on the crystal's structure and ground state.", "r²SCAN can give a metal moments that are too large, or that the real one lacks, and can choose the wrong order."], "caution": "The crystal's structure or ground state is in some doubt; see the notes after the results.", "values": {"filled_shells": {"V 3d": {"electrons_per_atom": 3.9, "centre_eV": -2.48, "lower_mark_eV": -6.4, "upper_mark_eV": -0.4}, "Ge 4s": {"electrons_per_atom": 1.5, "centre_eV": -9.0, "lower_mark_eV": -11.9, "upper_mark_eV": -4.4}, "Ge 4p": {"electrons_per_atom": 2.8, "centre_eV": -3.97, "lower_mark_eV": null, "upper_mark_eV": -1.5}, "C 2p": {"electrons_per_atom": 3.3, "centre_eV": -4.57, "lower_mark_eV": -6.0, "upper_mark_eV": -3.1}}, "states_at_the_fermi_level_per_eV_per_atom": 0.63, "mean_states_per_eV_per_atom_in_ranges_from_the_fermi_level": {"−1.5 to 0 eV": 0.58, "−0.3 to 0 eV": 0.61, "0 to 0.3 eV": 0.64, "0 to 1.5 eV": 0.79}, "shares_at_the_fermi_level_percent": {"V 3d": 89, "Ge 4p": 3, "C 2p": 3, "Ge 4s": 1, "the rest": 4}, "states_at_the_fermi_level_per_eV_per_atom_of_its_element": {"V 3d": 0.98, "Ge 4s": 0.047, "Ge 4p": 0.14, "C 2p": 0.057}}, "structure": {"cell": {"a": 2.917, "c": 32.653}, "sites": [["V", "6c", 0, 0, 0.1325], ["V", "6c", 0, 0, 0.2691], ["Ge", "3a", 0, 0, 0], ["C", "6c", 0, 0, 0.4317]], "relaxed_in": "r²SCAN", "starting_structure": "a calculated one from the Alexandria database"}, "ground_state": {"method": "r²SCAN", "program": "our DFT code", "energy_above_hull_meV_per_atom": 96, "magnetic_order": "ferromagnetic", "kind_of_order_is_decided_in_this_method": false}, "notes_on_the_results": {"notes": ["Part of Ge 4p lies far down, among the s bands, which pull its lower mark down to −9.0 eV, so that isn't given as a value.", "Within 1.5 eV of the Fermi level the density of states, per eV and atom and averaged over about 0.1 eV, is highest (1.25) at +1.45 eV. Within 1.5 eV of the Fermi level it is lowest (0.35) at −0.95 eV.", "The remaining notes are on the crystal's structure and ground state.", "The magnetic order is undecided, since the lowest states are too close to rank with confidence."]}, "run_times": {"this_property": ["Our DFT code, r²SCAN single point with density of states (7 atoms, 14×14×14 k-mesh, 26×26×26 k-mesh for the density of states, spin-polarised): 42 s on 16 vCPUs (AMD EPYC)."]}}